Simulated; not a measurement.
{"material": "amorphous B₈₀N₁₅H₅ at 2.485 g/cm³", "family": "covalent amorphous films", "design": {"base": "B", "second": "H", "second_percent": 5, "third": "N", "third_percent": 15, "fourth": null, "fourth_percent": 0, "packing": 92}, "nominal_atomic_percent": {"B": 80.0, "H": 5.0, "N": 15.0}, "method": "One cell of this glass, which learned potentials quenched from the melt and DFT then relaxed. One cell's values scatter about the glass's. Springs hindered gas molecules from forming while it was hot, and where there is Si they also hinder any O from bonding to C or H. The density is an input. So fast a quench leaves far more dangling bonds than a real film has, and the composition may really crystallise or unmix. VASP then calculated the cells in r²SCAN+rVV10 at one k-point, without spin. A cell counts as relaxed if no force is over 0.15 eV/Å. A learned potential proposes how the ions follow a strain or a field, and directions in which it slides are pinned. That can leave one cell's modulus a fifth too high. The moduli are Voigt's averages, an upper bound. Neighbours are counted within 0.4 Å of the sum of their covalent radii but not across four-membered rings, and their means are over the atoms other than hydrogen. The mean bond length averages each kind of bond's median, and leaves out bonds to hydrogen. The formation energy is from the elements' crystals and molecules, whose runs had their own cutoff and k-meshes, with no correction. The electrons' responses are plain r²SCAN's. The spectrum is of independent electrons on a finer mesh, with the empty bands raised by HSE06's shift. The index is at 633 nm, from ε∞ in a finite field, with that spectrum's dispersion. A defect's absorption can pull a cell's index below √ε∞.", "check_against_measurements": {"summary": "Against measurements on deposited films, at their measured densities, this method's mean error, and its root-mean-square error in a change, were: Young's modulus 15% high and 31% (9 cases, and 4 with no value); index 31% high and 76% (10 cases, and 7 with no value); dielectric constant κ 4% low and 23% (13 cases, and 1 with no value). Over amorphous materials of all sorts, they were 1% high and 2% for 50 bond lengths, and 1% high and 13% for 53 coordination numbers. The index did no better than predicting no change. No formation energy or thermal conductivity was compared.", "properties": {"Young's modulus": {"bar": "missed, with an error in a change of 31%, against a bar of 22% and 143% for predicting no change", "least_change_taken_as_resolved": "37%"}, "dielectric constant κ": {"bar": "missed, with an error in a change of 23%, against a bar of 15% and 40% for predicting no change", "least_change_taken_as_resolved": "27%"}, "mean bond length": {"bar": "missed, with an error in a change of 2.7% among films, against a bar of 2% and 22% for predicting no change", "least_change_taken_as_resolved": "4%"}, "mean coordination number": {"bar": "missed, with an error in a change of 13% (15% among films), against a bar of 10% and 69% for predicting no change", "least_change_taken_as_resolved": "17%"}}, "failed": {"refractive index": "an error in a change of 76%, against a bar of 3.5% and 18% for predicting no change"}}, "atoms_in_the_cell": {"B": 82, "H": 5, "N": 15}, "density_g_per_cm3": 2.485, "youngs_modulus_gpa": 354.911, "mean_coordination": 5.072, "mean_bond_length_angstrom": 1.738, "formation_energy_ev_per_atom": -0.036, "pressure_gpa": -2.896, "bulk_modulus_gpa": 193.938, "shear_modulus_gpa": 148.499, "hse06_gap_between_levels_at_gamma_ev": 0.352, "failures": ["It gave no response to a field. Its ε∞ was very uneven or far too large, as a level in the gap can make it, and is left out."], "structure_from_the_learned_potential": {"cubic_cell_side_angstrom": 9.029, "positions_angstrom": {"B": [[1.803, 1.317, 2.854], [3.55, 1.183, 3.117], [5.657, 8.956, 8.978], [3.951, 8.802, 5.459], [3.364, 7.227, 2.871], [5.38, 4.439, 1.654], [5.437, 3.664, 3.875], [0.081, 3.387, 8.063], [7.046, 4.465, 4.298], [8.403, 4.744, 7.146], [1.366, 4.87, 7.423], [5.17, 1.092, 2.518], [0.393, 5.977, 2.317], [0.999, 8.124, 4.97], [1.717, 7.199, 2.48], [1.6, 6.275, 1.061], [3.291, 7.502, 7.94], [7.836, 6.449, 1.483], [4.927, 2.889, 0.734], [3.578, 5.838, 8.343], [7.558, 2.278, 2.622], [6.317, 1.37, 3.823], [2.642, 2.765, 8.373], [8.766, 2.564, 4.737], [4.224, 6.141, 3.892], [5.914, 4.01, 5.592], [7.46, 4.084, 8.723], [0.929, 8.961, 2.124], [1.206, 6.636, 4.034], [7.92, 7.902, 0.366], [4.395, 4.751, 4.926], [7.128, 8.158, 6.745], [6.242, 2.448, 6.482], [8.008, 6.298, 6.219], [2.63, 8.076, 6.397], [7.947, 2.003, 6.347], [6.976, 4.981, 1.152], [7.218, 6.123, 4.546], [7.931, 1.084, 4.111], [6.848, 0.741, 5.631], [2.395, 6.268, 7.0], [4.811, 2.093, 3.891], [1.722, 4.278, 3.382], [7.683, 3.683, 5.845], [5.259, 1.384, 5.39], [2.037, 1.013, 6.647], [4.432, 7.809, 4.153], [5.636, 8.676, 1.608], [8.396, 8.722, 3.06], [5.721, 4.45, 8.905], [1.295, 2.078, 4.427], [8.703, 6.995, 4.73], [0.379, 8.767, 0.243], [4.296, 8.5, 7.086], [8.306, 3.709, 3.373], [2.73, 4.994, 5.697], [8.317, 0.277, 1.412], [4.1, 5.975, 1.707], [2.807, 2.467, 2.057], [1.714, 7.929, 0.876], [5.572, 8.214, 5.827], [6.321, 6.654, 6.079], [0.715, 0.433, 3.904], [5.648, 6.758, 4.558], [0.344, 6.285, 7.45], [1.021, 8.81, 6.514], [5.43, 5.351, 6.631], [6.215, 2.837, 8.398], [4.284, 8.682, 2.686], [6.793, 3.875, 2.677], [7.907, 7.03, 3.177], [8.789, 7.806, 6.292], [3.03, 3.321, 6.108], [3.307, 0.777, 8.924], [0.719, 0.84, 8.015], [4.874, 2.114, 7.517], [7.177, 8.045, 1.959], [7.726, 2.294, 9.004], [4.155, 4.549, 3.017], [4.207, 7.709, 1.307], [0.349, 6.948, 0.023], [3.63, 1.333, 4.844]], "H": [[0.489, 3.97, 1.736], [2.767, 4.544, 0.79], [5.464, 2.008, 1.523], [0.802, 4.927, 5.037], [6.299, 7.222, 8.36]], "N": [[3.71, 2.982, 7.318], [4.63, 0.65, 8.09], [2.409, 2.041, 5.5], [2.954, 5.54, 0.71], [2.171, 1.346, 8.07], [4.849, 5.239, 7.984], [7.929, 1.7, 1.331], [3.074, 8.285, 0.314], [1.484, 3.748, 8.332], [3.453, 2.337, 0.663], [0.422, 4.426, 2.653], [1.669, 5.212, 4.558], [8.682, 1.936, 7.738], [6.802, 8.128, 8.311], [2.886, 3.812, 2.763]]}}, "structure_relaxed_by_dft": {"cubic_cell_side_angstrom": 9.029, "positions_angstrom": {"B": [[1.806, 1.341, 2.844], [3.557, 1.237, 3.139], [5.659, 9.014, 8.907], [3.881, 8.737, 5.386], [3.366, 7.284, 2.837], [5.4, 4.388, 1.712], [5.447, 3.707, 3.77], [0.018, 3.325, 8.204], [7.169, 4.438, 4.343], [8.276, 4.739, 7.237], [1.266, 4.994, 7.611], [5.207, 1.079, 2.558], [0.424, 5.809, 1.93], [1.111, 8.192, 5.067], [1.686, 7.156, 2.47], [1.711, 6.2, 1.013], [3.249, 7.484, 7.855], [7.831, 6.427, 1.554], [4.917, 2.856, 0.731], [3.702, 5.761, 8.291], [7.544, 2.198, 2.689], [6.303, 1.301, 3.929], [2.622, 2.794, 8.373], [8.703, 2.712, 4.733], [4.292, 6.211, 3.825], [5.918, 4.021, 5.582], [7.48, 4.023, 8.8], [0.944, 8.907, 2.133], [1.223, 6.671, 4.019], [7.885, 7.865, 0.404], [4.439, 4.78, 4.741], [7.097, 8.141, 6.73], [6.289, 2.473, 6.565], [7.903, 6.455, 6.248], [2.556, 7.927, 6.321], [7.959, 1.983, 6.372], [6.955, 4.98, 1.228], [7.295, 6.073, 4.637], [7.941, 1.111, 4.219], [6.802, 0.728, 5.644], [2.549, 6.099, 6.959], [4.805, 2.134, 3.867], [1.697, 4.308, 3.325], [7.636, 3.684, 5.971], [5.295, 1.686, 5.411], [1.955, 1.09, 6.642], [4.49, 7.874, 4.084], [5.622, 8.685, 1.529], [8.36, 8.683, 3.233], [5.778, 4.417, 8.99], [1.251, 2.127, 4.431], [8.711, 7.166, 4.62], [0.385, 8.742, 0.329], [4.22, 8.497, 6.997], [8.295, 3.699, 3.242], [2.869, 5.013, 5.557], [8.31, 0.217, 1.486], [4.154, 6.008, 1.69], [2.78, 2.489, 2.064], [1.73, 7.863, 0.857], [5.56, 8.212, 5.694], [6.245, 6.666, 6.012], [0.809, 0.376, 3.893], [5.838, 6.912, 4.388], [0.087, 6.243, 7.485], [1.039, 8.779, 6.638], [5.539, 5.352, 6.703], [6.194, 2.776, 8.457], [4.269, 8.736, 2.628], [6.788, 3.88, 2.688], [7.596, 7.122, 3.317], [8.803, 7.828, 6.327], [2.993, 3.359, 6.105], [3.301, 0.762, 8.868], [0.704, 0.79, 8.081], [4.812, 2.118, 7.478], [7.124, 8.032, 1.983], [7.711, 2.247, 0.053], [4.147, 4.611, 2.942], [4.177, 7.743, 1.28], [0.316, 6.848, 0.097], [3.644, 1.348, 4.895]], "H": [[0.601, 3.741, 1.704], [2.935, 4.525, 0.792], [5.503, 1.991, 1.569], [0.833, 4.937, 5.053], [6.253, 7.227, 8.363]], "N": [[3.691, 3.047, 7.327], [4.596, 0.649, 7.989], [2.356, 2.07, 5.529], [3.087, 5.525, 0.664], [2.154, 1.37, 8.062], [5.025, 5.292, 8.057], [7.895, 1.635, 1.412], [3.07, 8.251, 0.256], [1.414, 3.758, 8.347], [3.459, 2.317, 0.675], [0.432, 4.341, 2.519], [1.651, 5.249, 4.515], [8.666, 1.896, 7.785], [6.771, 8.125, 8.296], [2.875, 3.851, 2.731]]}}, "run_times": ["melt and quenches on learned NEPs in LAMMPS, and an anneal on PET-MAD-S 1.6, 6 runs (102 to 106 atoms): 6,158 to 8,318 s each on 4 vCPUs (AMD EPYC).", "r²SCAN+rVV10 relaxation in VASP, 6 runs (102 to 106 atoms): 520 to 924 s each on 16 vCPUs (AMD EPYC, Intel Xeon).", "r²SCAN response to a field in VASP, with no result, 2 runs: 1,377 to 2,545 s each on 16 vCPUs (Intel Xeon).", "r²SCAN+rVV10 elastic constants in VASP, 5 runs (102 to 104 atoms): 440 to 1,551 s each on 16 vCPUs (AMD EPYC, Intel Xeon).", "HSE06 levels in VASP, 4 runs (102 to 104 atoms): 33 to 65 s each on 16 vCPUs (AMD EPYC, Intel Xeon).", "r²SCAN optical spectrum in VASP, 4 runs (102 to 104 atoms): 134 to 376 s each on 16 vCPUs (AMD EPYC, Intel Xeon).", "r²SCAN response to a field in VASP, 2 runs (102 to 104 atoms): 777 to 1,132 s each on 16 vCPUs (AMD EPYC).", "r²SCAN+rVV10 force constants in VASP, 2 runs (102 to 104 atoms): 578 to 610 s each on 16 vCPUs (AMD EPYC).", "r²SCAN+rVV10 elastic constants in VASP, with no result: 331 s on 16 vCPUs (Intel Xeon)."]}